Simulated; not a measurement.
{"material": "Zr₅Si₃ on InAs(001)", "family": "semiconductors under one contact", "design": {"semiconductor": "InAs", "face": "(001)", "contact": "Zr5Si3"}, "name": "Zr₅Si₃ on InAs(001)", "semiconductor": "InAs", "semiconductor_face": "(001)", "contact": "Zr5Si3", "contact_structure": "Mn₅Si₃ type", "contact_space_group": "P6_3/mcm", "spin": "none, so any magnetic order is left out", "terminating_element": null, "segregated_element": null, "method": "Periodic cells of alternating semiconductor and contact, each with two interfaces and its own orientation of the contact, which takes the strain. The learned potential PET-MAD chose each cell's endings and arrangement. Our DFT code then relaxed all but the semiconductor's middle in r²SCAN (PAW, 480 eV). A barrier joins r²SCAN's Fermi level to the bulk's HSE06 band edges through the electrostatic potential in that middle, with spin–orbit coupling in the valence edge. It and the interface energy are means of the cell's two interfaces. The interface energy is against the bulk semiconductor and the strained contact, whose strain energy is the learned potential's, at the chemical potentials given, which are in the middle of any range that is left free, and against the pure element for any added atoms. That with no reservoir has each cell at the potentials that favour it least, of those that the two crystals allow. A relaxation has settled once its forces are under 0.12 eV/Å and the next step promises under 0.03 eV, or once they are under 0.35 eV/Å and two steps have gained under 0.03 eV.", "check_against_measurements": {"summary": "The calculated electron barriers were compared with 84 published values, for cleanly laid metals and a few silicides on 16 semiconductors, and their difference between two semiconductors under one contact was 0.42 eV off (root mean square), or 0.38 eV without two partly finished cases. Diamond, SiC, GaN and ZnO were then set aside, as their barriers had been 0.6 to 1.2 eV off in separate checks of changing the contact, and on the other eleven it was 0.30 eV off, against 0.58 eV for predicting none, with barriers that were 0.16 eV too low on average, and nearly 0.4 eV on ZnS, ZnTe and CdTe. The difference between two contacts on one III–V crystal was worse than predicting none, and so was that between two nitrides or other such compounds on Si or Ge. On Ge, counting a later comparison, six of the seven contacts that were calculated under 0.35 eV measure 0.49 to 0.60. The ordered alloys, InAs, GaSb, AlSb, AlP, BP, BAs, BeTe, CdSe, the polar faces of CdS, compound contacts on any of these but Si and Ge, hole barriers, interface energies and the effect of changing the face are unchecked.", "properties": {"electron barrier": {"bar": "missed, with an error in a change of 0.42 eV, against a bar of 0.40 and 1.50 for predicting no change, once two partly finished cases are counted", "least_change_taken_as_resolved": "0.45 eV"}}, "failed": {"a barrier's change between two contacts on one III–V crystal": "an error in a change of 0.22 eV, against a bar of 0.40 and 0.17 for predicting no change", "a barrier's change between two nitrides or other such compounds on Si or Ge": "an error in a change of 0.36 eV, against a bar of 0.40 and 0.26 for predicting no change"}}, "notes": ["arsenic's chemical potential is against its layers as r²SCAN relaxed them, which lie much further apart than in grey arsenic", "every interface is clean and at 0 K; the search lets the outer 3 to 4 Å of each crystal mix, which for a reactive metal can take up most or all of the contact, as that may be only 11 Å thick", "the search is short and can miss the lowest arrangement, and the barriers have no image lowering or band bending", "the k-mesh is shifted to leave out the zone's centre, so states at a band's very edge aren't sampled; a negative barrier means that the Fermi level lies in the band, and its size is rough", "VASP supplied the band edges' small steps from the k-mesh to the true extrema, and the spin–orbit shift"], "caution": "Some of these results are doubtful; see the notes after them.", "electron_barrier_eV": -0.24, "hole_barrier_eV": 0.49, "hse06_band_gap_eV": 0.25, "interface_energy_J_per_m2": -0.14, "interface_energy_with_no_reservoir_J_per_m2": 0.57, "values_are": "means over the cells", "cells_without_a_result": 0, "barrier_standard_error_eV": 0.14, "barrier_standard_error_is": "from the 0.14 eV by which such a contact's cells usually scatter", "chemical_potentials_against_the_elements_eV": {"In": -0.39, "As": -0.39, "Zr": -0.7, "Si": -1.17}, "cells": [{"contact_face": "(11-21)", "contact_strains_percent": [-0.4, -1.4], "area_angstrom2": 93.3, "formula": "As47In40Si24Zr48", "electron_barrier_eV": -0.24, "hole_barrier_eV": 0.49, "interface_energy_J_per_m2": -0.14, "rough_electron_barriers_at_the_semiconductors_upper_and_lower_faces_from_the_field_in_its_middle_eV": [-0.13, -0.36], "k_mesh": [4, 4, 1], "largest_force_eV_per_angstrom": 0.076, "relaxation_settled": true, "thickest_mixed_layer_angstrom": 0.4, "contact_atoms": 72, "contact_atoms_over_3.6_angstrom_from_the_semiconductors": 43, "structure_from_the_learned_potential": {"lattice_angstrom": [[4.319, 8.638, 0.0], [-8.638, 4.319, 0.0], [-2.32, 2.283, 40.647]], "species": ["Zr", "Si", "Si", "Si", "Zr", "Zr", "Si", "Si", "Si", "Zr", "Zr", "Zr", "Zr", "Zr", "Zr", "Zr", "As", "Zr", "As", "As", "As", "As", "As", "In", "In", "In", "In", "In", "As", "As", "As", "As", "As", "In", "In", "In", "In", "In", "As", "As", "As", "As", "As", "In", "In", "In", "In", "In", "As", "As", "As", "As", "As", "In", "In", "In", "In", "In", "As", "As", "As", "As", "As", "In", "In", "In", "In", "In", "As", "As", "As", "As", "As", "In", "In", "In", "In", "In", "As", "As", "As", "As", "As", "In", "In", "In", "In", "In", "As", "As", "As", "As", "As", "In", "In", "In", "In", "In", "As", "As", "As", "As", "As", "Zr", "As", "Zr", "Zr", "Zr", "Zr", "Zr", "Zr", "Zr", "Si", "Si", "Si", "Zr", "Zr", "Si", "Si", "Si", "Zr", "Zr", "Zr", "Zr", "Zr", "Zr", "Zr", "Zr", "Si", "Si", "Si", "Zr", "Zr", "Si", "Si", "Si", "Zr", "Zr", "Zr", "Zr", "Zr", "Zr", "Zr", "Zr", "Si", "Si", "Si", "Zr", "Zr", "Si", "Si", "Si", "Zr", "Zr", "Zr", "Zr", "Zr", "Zr", "Zr"], "cartesian_positions_angstrom": [[1.23, 4.571, -16.94], [-1.414, 3.99, -16.613], [-4.919, 9.981, -16.576], [-6.487, 6.108, -16.223], [-3.779, 12.473, -16.217], [-3.815, 5.287, -16.208], [-5.436, 3.055, -16.062], [-2.668, 7.934, -15.857], [2.367, 9.542, -15.785], [-0.194, 8.906, -15.349], [-1.12, 5.871, -14.605], [-5.121, 7.74, -14.476], [2.393, 6.869, -14.447], [-2.988, 3.1, -14.434], [-3.012, 10.262, -14.44], [0.093, 2.252, -14.406], [1.133, 4.603, -14.114], [-5.973, 4.575, -13.723], [-4.209, 12.612, -13.488], [-3.55, 5.613, -13.395], [-0.634, 10.551, -13.181], [0.202, 7.625, -12.878], [-4.65, 9.511, -12.487], [-1.641, 2.193, -11.758], [-7.01, 6.789, -11.712], [-1.814, 6.434, -11.386], [-2.455, 10.594, -11.192], [2.118, 6.592, -11.172], [-6.47, 4.388, -10.206], [-2.094, 4.211, -9.997], [2.26, 8.864, -9.929], [1.955, 4.311, -9.818], [-2.174, 8.468, -9.759], [-4.34, 4.314, -8.561], [-8.541, 4.332, -8.44], [0.084, 8.694, -8.366], [-4.436, 8.566, -8.349], [-0.128, 4.308, -8.25], [-0.003, 10.865, -6.906], [-4.339, 6.393, -6.895], [-4.311, 10.793, -6.918], [0.01, 2.112, -6.841], [0.009, 6.521, -6.858], [2.16, 6.478, -5.344], [-2.16, 2.16, -5.344], [-2.16, 6.478, -5.344], [-2.16, 10.797, -5.344], [-6.478, 6.478, -5.344], [2.16, 8.638, -3.818], [-2.16, 4.319, -3.818], [-2.16, 8.638, -3.818], [-6.478, 4.319, -3.818], [2.16, 4.319, -3.818], [-4.319, 8.638, -2.29], [0.0, 0.0, -2.29], [0.0, 4.319, -2.29], [0.0, 8.638, -2.29], [-4.319, 4.319, -2.29], [-4.319, 10.797, -0.764], [0.0, 2.16, -0.764], [0.0, 6.478, -0.764], [-4.319, 2.16, -0.764], [-4.319, 6.478, -0.764], [-2.16, 6.478, 0.764], [-2.16, 10.797, 0.764], [-6.478, 6.478, 0.764], [2.16, 6.478, 0.764], [-2.16, 2.16, 0.764], [-2.16, 8.638, 2.29], [-6.478, 4.319, 2.29], [2.16, 4.319, 2.29], [2.16, 8.638, 2.29], [-2.16, 4.319, 2.29], [0.0, 4.319, 3.818], [0.0, 8.638, 3.818], [-4.319, 4.319, 3.818], [-4.319, 8.638, 3.818], [4.319, 8.638, 3.818], [0.0, 6.478, 5.344], [-4.319, 2.16, 5.344], [-4.319, 6.478, 5.344], [-4.319, 10.797, 5.344], [0.0, 2.16, 5.344], [-6.484, 6.388, 6.858], [2.156, 6.521, 6.868], [-2.138, 2.218, 6.874], [-2.162, 6.416, 6.877], [-2.172, 10.834, 6.84], [2.032, 4.273, 8.28], [-2.098, 8.647, 8.315], [2.236, 8.706, 8.394], [-6.405, 4.271, 8.509], [-2.189, 4.317, 8.528], [-4.344, 8.63, 9.62], [0.063, 9.331, 9.791], [-8.591, 4.443, 10.039], [0.021, 4.368, 10.06], [-4.316, 3.956, 10.207], [-5.265, 10.628, 11.04], [-0.152, 7.148, 11.441], [-2.488, 6.668, 11.745], [-5.775, 7.313, 11.892], [-2.013, 1.49, 11.985], [0.387, 2.387, 12.402], [-2.374, 10.966, 12.555], [1.543, 5.468, 12.78], [-2.431, 4.123, 12.79], [-0.088, 9.728, 12.932], [-3.769, 8.796, 12.959], [-5.683, 4.705, 13.008], [3.92, 7.922, 13.068], [-1.091, 6.841, 14.143], [-3.713, 6.072, 14.364], [1.482, 7.76, 14.414], [-0.206, 4.143, 14.486], [-6.155, 7.556, 14.689], [-1.774, 1.819, 14.736], [-7.729, 5.24, 14.76], [-4.192, 3.145, 14.973], [-5.044, 10.066, 15.058], [-2.502, 11.072, 15.443], [-5.453, 5.328, 16.339], [-2.182, 4.629, 16.315], [-3.304, 7.879, 16.308], [0.06, 9.003, 16.322], [3.317, 8.261, 16.365], [1.089, 5.71, 16.352], [0.366, 2.49, 17.09], [-2.217, 1.883, 17.512], [-5.844, 7.875, 17.493], [-7.328, 3.987, 17.875], [-4.651, 3.192, 17.912], [-4.682, 10.386, 17.925], [-1.999, 9.571, 18.017], [1.541, 7.423, 18.426], [-3.539, 5.729, 18.412], [-1.089, 6.849, 18.77], [3.596, 8.983, 19.572], [-6.109, 5.739, 19.572], [0.364, 9.708, 19.576], [-3.966, 8.262, 19.571], [1.443, 4.678, 19.597], [-1.812, 3.602, 19.594], [-2.511, 11.121, 20.357], [-5.137, 10.559, 20.741], [-4.387, 3.598, 20.752], [-1.6, 8.392, 21.114], [1.078, 7.582, 21.238], [-3.254, 6.13, 21.224], [-0.58, 5.316, 21.314], [-5.686, 7.459, 21.665], [-2.097, 1.474, 21.661], [0.351, 2.546, 22.06], [-3.631, 9.017, 22.798], [-0.348, 10.088, 22.842], [1.75, 5.417, 22.841], [-2.512, 4.004, 22.868], [-5.762, 4.704, 22.851], [3.964, 7.954, 22.824]]}, "structure_relaxed_in_r2scan": {"lattice_angstrom": [[4.319, 8.638, 0.0], [-8.638, 4.319, 0.0], [-2.327, 2.331, 40.632]], "species": ["Zr", "Si", "Si", "Si", "Zr", "Zr", "Si", "Si", "Si", "Zr", "Zr", "Zr", "Zr", "Zr", "Zr", "Zr", "As", "Zr", "As", "As", "As", "As", "As", "In", "In", "In", "In", "In", "As", "As", "As", "As", "As", "In", "In", "In", "In", "In", "As", "As", "As", "As", "As", "In", "In", "In", "In", "In", "As", "As", "As", "As", "As", "In", "In", "In", "In", "In", "As", "As", "As", "As", "As", "In", "In", "In", "In", "In", "As", "As", "As", "As", "As", "In", "In", "In", "In", "In", "As", "As", "As", "As", "As", "In", "In", "In", "In", "In", "As", "As", "As", "As", "As", "In", "In", "In", "In", "In", "As", "As", "As", "As", "As", "Zr", "As", "Zr", "Zr", "Zr", "Zr", "Zr", "Zr", "Zr", "Si", "Si", "Si", "Zr", "Zr", "Si", "Si", "Si", "Zr", "Zr", "Zr", "Zr", "Zr", "Zr", "Zr", "Zr", "Si", "Si", "Si", "Zr", "Zr", "Si", "Si", "Si", "Zr", "Zr", "Zr", "Zr", "Zr", "Zr", "Zr", "Zr", "Si", "Si", "Si", "Zr", "Zr", "Si", "Si", "Si", "Zr", "Zr", "Zr", "Zr", "Zr", "Zr", "Zr"], "cartesian_positions_angstrom": [[1.24, 4.574, -16.953], [-1.376, 3.928, -16.569], [-4.909, 9.929, -16.553], [-6.485, 6.089, -16.217], [-3.782, 12.452, -16.203], [-3.814, 5.277, -16.189], [-5.429, 3.025, -16.079], [-2.678, 7.896, -15.838], [2.375, 9.509, -15.768], [-0.217, 8.916, -15.316], [-1.128, 5.834, -14.615], [-5.119, 7.755, -14.477], [2.402, 6.886, -14.443], [-2.99, 3.084, -14.432], [-3.009, 10.25, -14.428], [0.081, 2.285, -14.4], [1.149, 4.61, -14.151], [-5.96, 4.556, -13.728], [-4.19, 12.604, -13.469], [-3.548, 5.606, -13.383], [-0.66, 10.596, -13.188], [0.19, 7.543, -12.901], [-4.649, 9.505, -12.473], [-1.57, 2.26, -11.773], [-7.043, 6.796, -11.736], [-1.848, 6.454, -11.393], [-2.46, 10.64, -11.212], [2.119, 6.588, -11.174], [-6.48, 4.421, -10.182], [-2.096, 4.236, -9.978], [2.244, 8.884, -9.951], [1.978, 4.307, -9.819], [-2.17, 8.498, -9.765], [-4.346, 4.32, -8.564], [-8.562, 4.345, -8.458], [0.095, 8.699, -8.378], [-4.428, 8.577, -8.355], [-0.11, 4.313, -8.262], [-0.003, 10.866, -6.896], [-4.336, 6.402, -6.886], [-4.312, 10.806, -6.911], [0.004, 2.119, -6.832], [0.006, 6.527, -6.85], [2.16, 6.478, -5.344], [-2.16, 2.16, -5.344], [-2.16, 6.478, -5.344], [-2.16, 10.797, -5.344], [-6.478, 6.478, -5.344], [2.16, 8.638, -3.818], [-2.16, 4.319, -3.818], [-2.16, 8.638, -3.818], [-6.478, 4.319, -3.818], [2.16, 4.319, -3.818], [-4.319, 8.638, -2.29], [0.0, 0.0, -2.29], [0.0, 4.319, -2.29], [0.0, 8.638, -2.29], [-4.319, 4.319, -2.29], [-4.319, 10.797, -0.764], [0.0, 2.16, -0.764], [0.0, 6.478, -0.764], [-4.319, 2.16, -0.764], [-4.319, 6.478, -0.764], [-2.16, 6.478, 0.764], [-2.16, 10.797, 0.764], [-6.478, 6.478, 0.764], [2.16, 6.478, 0.764], [-2.16, 2.16, 0.764], [-2.16, 8.638, 2.29], [-6.478, 4.319, 2.29], [2.16, 4.319, 2.29], [2.16, 8.638, 2.29], [-2.16, 4.319, 2.29], [0.0, 4.319, 3.818], [0.0, 8.638, 3.818], [-4.319, 4.319, 3.818], [-4.319, 8.638, 3.818], [4.319, 8.638, 3.818], [0.0, 6.478, 5.344], [-4.319, 2.16, 5.344], [-4.319, 6.478, 5.344], [-4.319, 10.797, 5.344], [0.0, 2.16, 5.344], [-6.481, 6.378, 6.867], [2.156, 6.51, 6.88], [-2.133, 2.189, 6.896], [-2.163, 6.4, 6.887], [-2.18, 10.813, 6.857], [2.025, 4.261, 8.291], [-2.098, 8.619, 8.32], [2.228, 8.672, 8.416], [-6.394, 4.256, 8.504], [-2.198, 4.299, 8.536], [-4.349, 8.566, 9.635], [0.04, 9.407, 9.778], [-8.56, 4.397, 10.055], [-0.008, 4.438, 10.086], [-4.321, 3.846, 10.237], [-5.255, 10.579, 11.052], [-0.125, 7.221, 11.49], [-2.459, 6.676, 11.729], [-5.766, 7.319, 11.914], [-2.01, 1.53, 11.967], [0.38, 2.4, 12.413], [-2.394, 10.991, 12.554], [1.523, 5.458, 12.775], [-2.407, 4.165, 12.811], [-0.09, 9.812, 12.916], [-3.752, 8.784, 12.964], [-5.667, 4.697, 13.014], [3.913, 7.931, 13.047], [-1.068, 6.824, 14.14], [-3.699, 6.064, 14.387], [1.5, 7.76, 14.392], [-0.19, 4.139, 14.515], [-6.14, 7.561, 14.686], [-1.761, 1.811, 14.72], [-7.72, 5.236, 14.759], [-4.186, 3.161, 14.979], [-5.05, 10.091, 15.051], [-2.487, 11.039, 15.424], [-5.449, 5.328, 16.334], [-2.162, 4.623, 16.334], [-3.297, 7.889, 16.307], [0.054, 9.021, 16.288], [3.32, 8.258, 16.35], [1.096, 5.71, 16.348], [0.368, 2.494, 17.067], [-2.208, 1.888, 17.513], [-5.85, 7.873, 17.51], [-7.326, 3.996, 17.878], [-4.646, 3.197, 17.918], [-4.684, 10.389, 17.926], [-1.994, 9.583, 17.985], [1.54, 7.436, 18.418], [-3.535, 5.745, 18.402], [-1.09, 6.872, 18.768], [3.598, 9.001, 19.569], [-6.112, 5.756, 19.563], [0.355, 9.716, 19.573], [-3.96, 8.28, 19.572], [1.441, 4.678, 19.603], [-1.806, 3.601, 19.596], [-2.506, 11.115, 20.356], [-5.133, 10.58, 20.737], [-4.394, 3.606, 20.752], [-1.602, 8.402, 21.143], [1.088, 7.603, 21.236], [-3.263, 6.136, 21.207], [-0.584, 5.335, 21.285], [-5.692, 7.458, 21.661], [-2.095, 1.49, 21.647], [0.34, 2.577, 22.044], [-3.641, 9.021, 22.819], [-0.359, 10.11, 22.85], [1.74, 5.433, 22.838], [-2.512, 4.022, 22.859], [-5.76, 4.735, 22.838], [3.963, 7.974, 22.831]]}}], "notes_on_the_results": {"notes": ["in cell 1 the two interfaces together are rich in the semiconductor's anions, as the search could choose among a face's endings and add atoms; a real contact with fewer to draw on could have another barrier", "at electron barriers under 0.11 eV the Fermi level is inside r²SCAN's own conduction band, whose electrons may hold the barrier up", "a negative interface energy may mean that the two crystals gain by reacting, or may come from where a free chemical potential was put in its range. The barrier is that of the arrangements found, and another search could give a different one", "the search could add or remove atoms at the chemical potentials given, as if from a reservoir, and the interface energy includes what that gained; had the two crystals been their only source, with pure elements left over, the same cells would give 0.57 J/m², or less if those elements reacted in turn"]}, "run_times": ["structure search with the learned potential PET-MAD (159 atoms): 927 s on 16 vCPUs (AMD EPYC).", "r²SCAN relaxation in our DFT code (159 atoms): 264 s on 16 vCPUs (AMD EPYC).", "r²SCAN single point in our DFT code (159 atoms): 584 s on 60 vCPUs (Intel Xeon)."]}